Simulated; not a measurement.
{"formula": "NbFe6Ge6", "space_group": "P6/mmm", "property": "surface energy and work function", "of": {"face": "(1 0 -1 0)", "terminations": ["NbFe2Ge2, with 2 Ge at 1.45 Å beneath it as cut", "2 Ge, with 4 Fe at 0.72 Å beneath it as cut"]}, "method": {"name": "r²SCAN on a slab", "program": "dft", "known_error": "In our r²SCAN tests on four faces of Fe and Ni, work functions were 0.25 to 1.0 eV too low, and Fe's mean surface energy matched measurement; other magnets' are untested."}, "notes": ["The slab was started in the crystal's magnetic order, and no other was tried at the face.", "The surface stress is rough: in our test on one face of a metal, it went from 0.8 to 1.9 N/m with the mesh and the thickness.", "The moments are sizes, for each element's outermost atoms, however deep those lie. Each is within a sphere whose radius is about 0.4 of its atom's shortest bond, so a change in that bond at the face changes the value by that alone.", "The cut breaks 19.6 Fe–Ge (2.49 to 2.60 Å), 9.8 Fe–Fe (2.51 Å), 9.8 Nb–Fe (3.22 Å) and 7.4 Nb–Ge (2.90 Å) bonds per nm², for the two new faces together.", "The slab's two sides differ, so its energy and stress are their means, and any pair of numbers is in the order of the terminations.", "The slab is bare and stoichiometric. A learned potential (PET-OMat) chose its cut and starting positions, from which r²SCAN relaxed it, with its middle held. A reconstruction may have been missed, and no other thickness was tried.", "The remaining notes are on the crystal's structure and ground state.", "r²SCAN puts the magnetic metals Cr, Fe and Co too low in energy beside many of their compounds, so one that has been made can seem unstable, most of all where that element is among its competing phases.", "r²SCAN can give a metal moments that are too large, or that the real one lacks, and can choose the wrong order."], "values": {"mean_surface_energy_J_per_m2": 1.47, "work_function_eV": [4.31, 4.61], "mean_tensile_surface_stress_averaged_over_directions_N_per_m": 1.6, "outer_atoms_move_out_from_slab_middle_A": [{"Fe": -0.05, "Nb": -0.27, "Ge": 0.12}, {"Ge": -0.03}], "moment_within_spheres_of_topmost_atoms_μB": [{"Fe": 2.75}, {"Fe": 2.56}], "their_moment_within_spheres_in_the_crystal_μB": [{"Fe": 2.5}, {"Fe": 2.5}]}, "structure": {"cell": {"a": 5.017, "c": 8.115}, "sites": [["Nb", "1a", 0, 0, 0], ["Fe", "6i", 0.5, 0, 0.2497], ["Ge", "2c", "1/3", "2/3", 0], ["Ge", "2d", "1/3", "2/3", 0.5], ["Ge", "2e", 0, 0, 0.333]], "relaxed_in": "r²SCAN", "starting_structure": "a calculated one from the Materials Project", "slab": {"atoms": 39, "thickness_A": 13.0, "surface_cell": {"a": 5.02, "b": 8.11, "gamma": 90.0}}}, "ground_state": {"method": "r²SCAN", "program": "dft", "energy_above_hull_meV_per_atom": 11, "magnetic_order": "antiferromagnetic"}, "run_times": {"this_property": ["The learned potential PET-OMat, first guess at the structure, which DFT may not use (13 atoms): 14 s on 4 vCPUs (AMD EPYC).", "The learned potential PET-OMat, screening and relaxations of candidate slabs, 3 runs (at most 96 atoms): from 61 s (1 face) to 2.8 min (12 faces) on 16 vCPUs, summing to 5.1 min.", "r²SCAN relaxation in a fixed cell (26 atoms, 64 k-points, spin-polarised, cell with vacuum, 4 steps): 3.0 min on 4 vCPUs (Intel Xeon Platinum 8259CL).", "r²SCAN relaxation in a fixed cell (52 atoms, 40 k-points, spin-polarised, cell with vacuum, 6 steps): 9 s on one H100 GPU.", "r²SCAN relaxation in a fixed cell (39 atoms, 40 k-points, spin-polarised, cell with vacuum, 5 steps): 4.0 min on 16 vCPUs (AMD EPYC).", "r²SCAN single point, 3 runs (spin-polarised): from 64 s (13 atoms, 968 k-points) to 4.6 min (13 atoms, 1,155 k-points) on 4 vCPUs (Intel Xeon), summing to 8.7 min.", "r²SCAN single point, 3 runs (spin-polarised): from 1.8 min (13 atoms, 1,122 k-points) to 4.2 min (52 atoms, 77 k-points, cell with vacuum) on 16 vCPUs, summing to 9.2 min.", "r²SCAN single point (39 atoms, 77 k-points, spin-polarised, cell with vacuum): 9 s on one H100 GPU.", "r²SCAN relaxation in a fixed cell (39 atoms, 32 k-points, spin-polarised, cell with vacuum, 6 steps): 3.3 min on 16 vCPUs (AMD EPYC).", "r²SCAN single point (39 atoms, 66 k-points, spin-polarised, cell with vacuum): 3.0 min on 16 vCPUs (AMD EPYC).", "Together these used 7.3 vCPU-hours and 18 s of an H100.", "These runs were for 4 cuts of its faces together."]}}